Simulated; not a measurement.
{"formula": "Mg8Pd2Zn", "space_group": "C2/m", "property": "orbital make-up of the electronic states", "method": {"name": "r²SCAN, with Löwdin's projections of the states", "program": "our DFT code", "known_error": "In our tests on 61 crystals, our DFT code and VASP agreed within 0.05 eV on a centre and 1 point on a share nine times in ten, but another choice of orbitals often changes a share by 10 to 60% of itself, and typically moves a centre by 0.1 eV, or by 0.3 for an early metal's d and 0.7 for a metal's p."}, "notes": ["Our DFT code projects the states on free atoms' orbitals, made orthogonal by Löwdin's method, and our own script averages over energy, so counts and shares are approximate.", "A shell's centre is the mean energy of the middle 80% of its filled states, over all its element's atoms, and its marks are the means around their 10% and 90% points. Its count includes its share of the bonds, so a formally empty shell has one too.", "In our tests against measurement (in arXiv:1505.05245 and arXiv:2007.11150), r²SCAN put the d states of Zn and Cd 1.6 to 3.2 eV too high.", "Energies are from the Fermi level, and states are counted down to −12 eV, or −17 for Zn 3d. A shell may have gaps between its marks, so its centre is a mean and needn't be a level. Weight in a distant band can pull a mark far out, and the centre too.", "Densities of states are of both spins, and are converged to about 5%, except beside narrow peaks and in dips. Those at the Fermi level are averaged over about 0.1 eV, so beside a steep edge they take in its tail."], "caution": "Some of these results are doubtful; see the notes after them.", "values": {"filled_shells": {"Pd 4d": {"electrons_per_atom": 9.7, "centre_eV": -3.31, "lower_mark_eV": -4.0, "upper_mark_eV": -2.5}, "Zn 3d": {"electrons_per_atom": 10.0, "centre_eV": -7.46, "lower_mark_eV": -7.5, "upper_mark_eV": -7.4}}, "states_at_the_fermi_level_per_eV_per_atom": 0.31, "mean_states_per_eV_per_atom_in_ranges_from_the_fermi_level": {"−1.5 to 0 eV": 0.36, "−0.3 to 0 eV": 0.34, "0 to 0.3 eV": 0.29, "0 to 1.5 eV": 0.3}, "shares_at_the_fermi_level_percent": {"Pd 4d": 5, "the rest": 95}, "states_at_the_fermi_level_per_eV_per_atom_of_its_element": {"Pd 4d": 0.086, "Zn 3d": 0.004}}, "structure": {"cell": {"a": 15.147, "b": 4.535, "c": 6.609, "beta": 112.72}, "sites": [["Mg", "4i", 0.11, 0, 0.4474], ["Mg", "4i", 0.1702, 0, 0.9313], ["Mg", "4i", 0.3173, 0, 0.7419], ["Mg", "4i", 0.4749, 0, 0.2457], ["Pd", "4i", 0.3144, 0, 0.3291], ["Zn", "2a", 0, 0, 0]], "relaxed_in": "r²SCAN", "starting_structure": "a calculated one from the Alexandria database"}, "ground_state": {"method": "r²SCAN", "program": "our DFT code", "energy_above_hull_meV_per_atom": 30, "magnetic_order": "none"}, "notes_on_the_results": {"notes": ["Within 1.5 eV of the Fermi level the density of states, per eV and atom and averaged over about 0.1 eV, is highest (0.38) at −0.35 eV. Within 1.5 eV of the Fermi level it is lowest (0.26) at +1.40 eV.", "The rest of the states lies in shells that aren't named, such as most elements' outer s, or in no orbital, as between the atoms. At the Fermi level it is so large that the named shells are a poor description. Most metals' empty p shells aren't projected on, so their neighbours' counts and shares take in part of that weight."]}, "run_times": {"this_property": ["Our DFT code, r²SCAN single point with density of states (11 atoms, 384 k-points, 2,475-point k-mesh for the density of states): 48 s on 16 vCPUs (AMD EPYC)."]}}